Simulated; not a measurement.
{"formula": "Cs2S2", "space_group": "Immm", "property": "band gap", "method": {"name": "HSE06, without phonons or spin–orbit coupling, but for the values that name the coupling", "program": "dft", "known_error": "In our tests on 150 semiconductors to which it gave 1 to 4 eV, HSE06 missed the measured gap by 0.3 eV on average, and was up to about 1 eV too narrow in ionic ones."}, "notes": ["HSE06's band edges were sought on its k-mesh, at points where the ground state's bands lie at or near their edges, and where its own levels pointed to a narrower gap. So a place that symmetry doesn't fix is usually taken from those bands, and is only rough.", "Coordinates of k are in the reciprocal axes of the conventional cell.", "The remaining notes are on the crystal's structure and ground state.", "A real form can lie above another if it is made at high pressure or temperature. DFT can also misrank two forms, as r²SCAN puts rutile above anatase, and hcp Co above bcc."], "caution": "The crystal's structure or ground state is in some doubt; see the notes after the results.", "structure": {"cell": {"a": 5.091, "b": 7.387, "c": 8.821}, "sites": [["Cs", "4i", 0, 0, 0.2615], ["S", "4g", 0, 0.3571, 0]], "relaxed_in": "r²SCAN+rVV10", "starting_structure": "a measured one from the Crystallography Open Database"}, "values": {"band_gap_eV": 2.7, "gap_type": "indirect", "valence_top_at": "Γ", "conduction_bottom_at": "near k = (0, 0.42, 0)", "least_direct_gap_eV": 2.95, "least_direct_gap_at": "near k = (0, 0.33, 0)", "band_gap_with_spin_orbit_eV": 2.7}, "ground_state": {"method": "r²SCAN+rVV10", "program": "dft", "energy_above_hull_meV_per_atom": 12, "band_gap_eV": 1.91, "magnetic_order": "none"}, "notes_on_the_results": {"notes": ["Spin–orbit coupling doesn't change the gap in r²SCAN on this structure, and so is taken not to change HSE06's.", "The remaining notes are on the crystal's structure and ground state.", "Its volume ends 6% smaller and its cell's c ends 8% shorter than in the measured structure from which it began, which is beyond the usual error.", "The crystal lies 12 meV per atom above another structure of this formula, one built by analogy with a form of CsTe, in space group Pbam."]}, "run_times": {"this_property": ["HSE06 single point with band energies (4 atoms, 75 k-points, bands at 5 k-points): 11 s on 16 vCPUs (AMD EPYC).", "r²SCAN single point, 2 runs (4 atoms): 7 s (72 k-points) and 7 s (288 k-points) on 4 vCPUs (AMD EPYC).", "r²SCAN single point with band energies, 3 runs (4 atoms, 72 k-points): from 5 s (bands at 7 k-points) to 9 s (bands at 77 k-points) on 4 vCPUs (AMD EPYC), summing to 22 s.", "r²SCAN+SOC single point with band energies (4 atoms, 72 k-points, with a search for the band edges over many further k-points): 8 s on 16 vCPUs (AMD EPYC).", "Together these used 7.5 vCPU-minutes.", "Of these, the runs added for a study of the band edges with spin–orbit coupling (methods run: r²SCAN, r²SCAN+SOC) used 4.5 vCPU-minutes.", "A calculation may also rest on runs that weren't added for it."]}}